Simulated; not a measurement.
{"material": "amorphous In₆₂Sn₃₈ oxide", "nominal_atomic_percent": {"In": 23.05, "O": 62.83, "Sn": 14.13}, "how_its_cells_were_made": "The learned potential PET-MAD-S 1.6 cooled 6 melts of about 100 atoms (starting temperature 3500 to 4000 K) at 78 to 240 K/ps, with its pressure corrected to DFT's, to 45% of their starting temperature, and then to 300 K in a few ps. VASP, in r²SCAN+rVV10 without spin, then relaxed each glass's atoms and volume at 0 K. Springs kept the hot anions from pairing. So fast a quench leaves more disorder than a real glass has, and the composition may really crystallise or unmix.", "cell": "Number 4 of 6. One cell's values scatter about the glass's.", "atoms_in_the_cell": {"In": 24, "O": 64, "Sn": 14}, "structure": {"method": "A learned potential's quench, last relaxed in r²SCAN+rVV10 by our DFT code.", "cubic_cell_side_angstrom": 10.939, "positions_angstrom": {"In": [[0.87, 0.5, 2.48], [7.53, 8.53, 10.33], [10.71, 8.83, 8.34], [10.91, 10.21, 5.47], [0.21, 6.49, 4.1], [9.21, 5.54, 9.6], [6.8, 3.39, 2.91], [10.1, 0.25, 10.43], [4.93, 4.35, 10.44], [1.35, 5.72, 9.5], [6.68, 1.25, 10.69], [1.83, 2.84, 10.6], [9.67, 2.49, 8.4], [4.64, 1.06, 5.09], [5.75, 6.47, 2.18], [0.59, 8.4, 0.89], [2.41, 5.44, 1.69], [3.92, 3.88, 7.55], [9.33, 2.25, 4.55], [10.48, 5.16, 6.86], [1.81, 1.16, 7.46], [8.75, 9.81, 2.7], [3.98, 5.43, 4.6], [2.72, 10.72, 10.66]], "O": [[6.51, 5.35, 6.61], [10.61, 6.71, 8.46], [4.79, 0.4, 0.85], [3.06, 1.91, 3.85], [4.28, 10.03, 4.14], [5.67, 1.61, 3.26], [2.5, 7.19, 8.57], [4.58, 8.37, 6.78], [9.41, 9.66, 6.79], [3.38, 3.61, 1.0], [10.9, 2.04, 0.33], [5.0, 4.54, 3.03], [10.36, 10.28, 1.42], [6.22, 10.54, 6.16], [7.57, 5.5, 2.98], [9.49, 0.19, 4.14], [6.8, 9.42, 3.35], [4.47, 8.2, 2.29], [3.77, 5.71, 6.58], [10.64, 3.56, 5.52], [1.17, 9.85, 3.81], [2.7, 1.41, 9.36], [1.51, 7.24, 2.59], [3.63, 0.33, 6.82], [5.45, 8.69, 10.87], [0.31, 2.43, 3.1], [7.68, 3.65, 5.0], [6.55, 9.02, 8.35], [0.06, 4.15, 8.79], [8.59, 4.21, 7.87], [10.9, 0.87, 8.44], [0.86, 4.57, 0.51], [0.85, 1.13, 5.58], [0.75, 9.68, 10.06], [2.13, 4.71, 3.77], [8.83, 4.69, 0.5], [5.7, 6.84, 4.29], [3.11, 7.49, 4.7], [10.32, 5.18, 2.7], [7.23, 7.81, 6.01], [9.68, 7.89, 3.01], [6.23, 0.54, 8.74], [5.94, 2.93, 0.81], [3.6, 9.47, 9.27], [7.36, 7.44, 1.21], [2.98, 4.31, 9.4], [8.23, 1.62, 6.93], [4.4, 6.03, 0.66], [7.77, 6.86, 9.07], [8.67, 2.59, 2.51], [9.93, 7.25, 0.16], [5.72, 3.49, 8.68], [1.25, 9.08, 6.81], [5.08, 6.34, 9.09], [1.07, 6.28, 5.97], [8.91, 9.79, 9.32], [9.42, 6.21, 5.37], [7.44, 10.37, 0.88], [2.12, 7.03, 0.09], [5.18, 2.84, 6.1], [2.28, 3.08, 6.61], [2.35, 1.29, 1.22], [2.27, 9.62, 1.45], [8.55, 1.64, 9.96]], "Sn": [[7.83, 10.61, 7.6], [10.21, 3.5, 1.54], [2.59, 7.47, 6.63], [3.9, 7.57, 10.13], [5.65, 9.71, 1.68], [1.51, 2.95, 4.73], [5.73, 8.82, 5.01], [6.3, 7.06, 7.7], [4.87, 10.18, 7.89], [9.0, 6.41, 1.76], [4.1, 2.07, 2.04], [6.93, 3.34, 6.97], [7.53, 5.96, 4.98], [2.79, 8.81, 3.25]]}}, "density": {"method": "The volume that VASP's r²SCAN+rVV10 gave after the learned potential's quench.", "known_error": "It was 4% from the measured density (root mean square) in 45 oxide glasses and dense films.", "g_per_cm3": 6.9}, "thermal_conductivity": {"method": "Calculated by the harmonic theory of Allen and Feldman, in r²SCAN+rVV10 without spin, by our plane-wave PAW DFT code. That relaxed the cell's atoms again at its volume, to 0.003 eV/Å, and found its force constants by perturbation theory, at 500 eV and Γ. They were interpolated to 4×4×4 wavevectors, with the long-ranged forces of the Born charges. A mode's diffusivity sums its couplings to the others by the heat flux, and we gave that sum's delta function a Gaussian's standard deviation of 1 meV, which is four spacings of the lower half of the modes. The modes have Bose–Einstein statistics, and the structure is frozen at every temperature. Anharmonicity, the long free paths of sound waves, any electrons' heat and a film's interfaces are left out.", "known_error": "It usually reads low, and it failed its check on films. For about 55 bulk oxide glasses at room temperature, it gave a median 0.8 of the measured value, and 0.65 to 1.1 for eight in ten. About a quarter of those were measured as diffusivities, which we multiplied by our own heat capacities. For 19 oxide and nitride films the median was 0.8 too, but that range was 0.5 to 1.6, and it predicted the changes between one laboratory's films no better than assuming none. In–Zn and In–Ga–Zn oxides read 0.45 to 0.75, and no oxide of Hf or Zr could be checked. Other temperatures are nearly unchecked, and the cold values can be much lower still, as Si₃N₄'s was at 100 K.", "at_300_k_w_per_m_k": 0.853, "along_x_y_and_z_at_300_k_w_per_m_k": [0.866, 0.82, 0.874], "by_temperature_w_per_m_k": {"100 K": 0.464, "150 K": 0.618, "200 K": 0.726, "250 K": 0.801, "300 K": 0.853, "400 K": 0.916, "500 K": 0.95, "600 K": 0.97}}, "dielectric_response": {"method": "Perturbation theory in r²SCAN+rVV10 by our DFT code, on a shifted 2×2×2 mesh, with the ions' part from the harmonic modes at Γ. One soft mode can dominate that part in a cell.", "known_error": "These weren't themselves checked against measurements. In 356 oxide cells both constants were a median 2% above those of a method in VASP, whose static constant erred by about 25% against measured oxides. That one was 1.6 to 1.8 times too high for five of nine films with much La or Zr, and only 0.4 to 0.6 of the four highest measured constants, those of Nb₂O₅, SrTa₂O₆, LaLuO₃ and a bismuth borate.", "electronic_dielectric_constant": 4.47, "static_dielectric_constant": 17.4, "mean_born_charges_e": {"In": 3.31, "O": -2.14, "Sn": 4.12}}, "notes_on_the_results": {"remarks": ["1 of the 6 melts showed Bragg peaks at first, and ended amorphous only when cooled again, faster."]}, "run_times": ["r²SCAN+rVV10 relaxation, perturbation theory with a field and Allen–Feldman sums in our DFT code (102 atoms): 757 s on 16 vCPUs (AMD EPYC)."]}